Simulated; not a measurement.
{"formula": "Ba2CuZnSb2F14", "space_group": "C2/c", "property": "band gap and magnetic moments under pressure", "method": {"name": "r²SCAN, from cells of slightly less and more volume with the shape and atoms relaxed, at 0 K", "program": "dft", "known_error": "In our tests of r²SCAN on nine mostly stiff crystals without moments, the gap's dE/d ln V was on average 1.0 eV from the measured one and its dE/dP 7 meV per GPa, though a soft crystal's error per GPa can be many times that, and those tests say nothing of a magnet's slopes."}, "notes": ["The slopes leave out spin–orbit coupling, which can change them.", "The remaining notes are on the crystal's structure and ground state.", "r²SCAN can choose the wrong magnetic order, or give one to a crystal that really has none."], "caution": "Some of these results are doubtful; see the notes after them.", "values": {"gap_slope_with_pressure_meV_per_GPa": -93.6, "gap_slope_with_log_volume_eV": 3.11, "least_direct_gap_slope_with_log_volume_eV": 3.11, "log_moment_slope_with_log_volume": 0.07, "hydrostatic_bulk_modulus_GPa": 33.2}, "structure": {"cell": {"a": 14.576, "b": 5.076, "c": 16.486, "beta": 88.95}, "sites": [["Ba", "8f", 0.1719, 0.4273, 0.1255], ["Cu", "4a", 0, 0, 0], ["Zn", "4e", 0, 0.9472, 0.25], ["Sb", "8f", 0.1194, 0.4513, 0.3747], ["F", "8f", 0.0009, 0.3404, 0.6698], ["F", "8f", 0.0338, 0.1321, 0.1011], ["F", "8f", 0.0774, 0.3067, 0.5138], ["F", "8f", 0.1055, 0.1667, 0.2523], ["F", "8f", 0.1419, 0.2137, 0.9376], ["F", "8f", 0.1779, 0.3423, 0.782], ["F", "8f", 0.2399, 0.0871, 0.5981]], "relaxed_in": "r²SCAN", "starting_structure": "a calculated one from the Materials Project"}, "ground_state": {"method": "r²SCAN", "program": "dft", "energy_above_hull_meV_per_atom": 67, "band_gap_eV": 2.21, "band_gap_with_spin_orbit_eV": 2.2, "magnetic_order": "ferromagnetic", "kind_of_order_is_decided_in_this_method": false}, "notes_on_the_results": {"notes": ["With 2% less and more volume (steps of 0.02 in ln V), and the shape and atoms relaxed, in the same magnetic order, the pressure changes by +0.71 and −0.62 GPa, which is a bulk modulus of 33.2 GPa. Each 1% of volume changes a by 0.29%, b by 0.22% and c by 0.49%, and the angles too.", "The r²SCAN gap changes by −61 meV when squeezed and by +64 meV when stretched, so dE/d ln V is 3.11 eV and dE/dP is −93.6 meV per GPa.", "The gap stays direct, so the least direct gap has nearly the same slope.", "The integral of the spin density's size, which is 0.06 μB per atom, changes by −0.14% when squeezed and by +0.16% when stretched, so d ln m/d ln V is 0.07. The net moment doesn't change.", "Its elastic constants didn't settle whether the structure is mechanically stable, and these results are for it with its symmetry kept.", "The remaining notes are on the crystal's structure and ground state.", "The magnetic order is undecided, since the lowest states are too close to rank with confidence.", "Without a U, the gap in r²SCAN of a compound with moments on an open d shell can be several times too narrow."]}, "run_times": {"this_property": ["r²SCAN relaxation in a fixed cell, 9 runs (40 atoms, 80 k-points, spin-polarised): from 78 s (2 steps) to 7.6 min (8 steps) on 16 vCPUs, summing to 38 min.", "r²SCAN single point with band energies, 3 runs (40 atoms, 80 k-points, bands at 37 k-points, spin-polarised): 70 s to 1.7 min each on 16 vCPUs (Intel Xeon), summing to 4.6 min.", "Together these used 11 vCPU-hours."]}}